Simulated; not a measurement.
{"formula": "Ti5Sn3Se", "space_group": "P6_3/mcm", "property": "optical response and colour of a metal", "method": {"name": "r²SCAN", "program": "dft", "known_error": "In our tests on 21 metals, its reflectance near 633 nm missed the measured one by 4 percentage points in the median, but by 19 to 28 in copper, TiN and AuAl₂, and in an earlier test by 38 in VN."}, "notes": ["The spectrum is that of independent particles, without local fields or spin–orbit coupling. The free electrons' damping isn't calculated, but taken as 0.1 eV. The transitions between bands are smeared by 0.1 eV, and their lifetimes, which would smooth peaks and dips, are left out.", "A reflectance is a flat surface's at normal incidence, and the colour is that of its mirror reflection in daylight. They and ε are means over polarisations. The film is free-standing and has that mean ε, and the sunlight is AM1.5G. The sphere is far smaller than the wavelength, and a value for a range is a mean over photon energy.", "The lowest plasmon is taken as the first energy at which ε₁ rises through zero with an ε₂ under 2, or under 5 if that zero is sharp. The strongest peak of energy loss can lie far higher. Over 8 eV ε₁ often grazes zero, so the plasmon can be many eV wide, and another zero could have counted. Its energy hasn't been tested against measurement."], "values": {"unscreened_plasma_energy_of_free_electrons_eV": 2.18, "least_unscreened_plasma_energy_over_polarisations_eV": 1.93, "polarisation_of_plasmon_and_onset": "along c", "lowest_plasmon_eV": 17.28, "interband_onset_eV": null, "reflectance_percent": {"450 nm": 45, "550 nm": 45, "633 nm": 49, "650 nm": 51}, "permittivity_at_633_nm": {"ε1": 2.0, "ε2": 17}, "interband_ε2": {"0.5 eV": 65, "0.75 eV": 47, "1 eV": 33, "1.25 eV": 23, "1.5 eV": 22, "2 eV": 16, "3 eV": 14, "5 eV": 11}, "colour_CIELAB": {"L*": 74, "a*": 1, "b*": 1, "C*": 1}, "sunlight_absorbed_by_an_opaque_piece_percent": 47, "daylight_through_a_10_nm_film_percent": 28, "width_of_hyperbolic_range_eV": 0.0, "absorption_of_a_small_sphere_in_water_um2_per_um3": {"400 to 700 nm": 14, "700 to 1350 nm": 5.6}, "mean_interband_ε2_from_800_to_2500_nm": 36}, "structure": {"cell": {"a": 8.168, "c": 5.727}, "sites": [["Ti", "4d", "1/3", "2/3", 0], ["Ti", "6g", 0.2602, 0, 0.25], ["Sn", "6g", 0.6011, 0, 0.25], ["Se", "2b", 0, 0, 0]], "relaxed_in": "r²SCAN", "starting_structure": "a guess, made by putting other elements into another crystal's structure, and relaxing or resizing it with learned potentials"}, "ground_state": {"method": "r²SCAN", "program": "dft", "energy_above_hull_meV_per_atom": 3, "magnetic_order": "none"}, "notes_on_the_results": {"notes": ["The free electrons' plasma energy is 2.18 eV (1.9 across c and 2.6 along c). The plasmon is given for light polarised along c, where the crystal conducts best. That polarisation's ε₁ first rises through zero at 0.30 eV, but with an ε₂ of 90 that is too damped to count as a plasmon. The lowest zero that is sharp, or has little loss, is the plasmon at 17.28 eV.", "Up to 8 eV, the mean ε₂ of the transitions between bands has a local peak of 13 at 4.4 eV. For light polarised along c, the ε₂ of the transitions between bands is already over 1 at 0.3 eV, the lowest energy that is looked at, so no onset is given. A clear window, in which it stays under 1 just above the plasmon, is looked for only where the plasmon lies under 5 eV.", "At 633 nm, depending on the polarisation, it reflects 47% across c and 53% along c, a contrast of 5 points by the unrounded values.", "The absorption of a small sphere of it in water has no strong, clear peak between 0.5 and 5 eV, but rises to 43 μm² per μm³ by 5 eV. The sphere's plasmon needs ε₁ near −3.5 and a small ε₂.", "From 4.92 eV to 5.60 eV, ε₁ is negative for one polarisation and positive for another, and that is the widest of several such stretches. But to count as hyperbolic it has to be larger in size than ε₂ in both, and no such range is 0.05 eV wide. Within that stretch it comes nearest at 5.32 eV, where ε is 1.6 + 11i across c and −2.0 + 12i along c."]}, "run_times": {"this_property": ["r²SCAN single point with independent-particle optics (18 atoms, 216 k-points, 267 bands, k·p interpolation between the k-points): 5.7 min on 4 vCPUs (Intel Xeon)."]}}